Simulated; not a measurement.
{"title": "Co-reactant's ligand exchange, on amorphous Ta₂O₅ with 4.7 OH per nm²: first AlCl₃ monomer binds at O–H and loses Cl as HCl; and in this step H₂O replaces the grafted group's Cl with OH, releasing HCl", "sort": "co-reactant's ligand exchange", "process": "Steps of this sort occur in a co-reactant's half-cycle of atomic layer deposition. These molecules and this surface are one of many combinations that were calculated for comparison, and need not be a working process.", "equation": "O–AlCl₂* + H₂O → O–AlCl(OH)* + HCl", "notation": "A star marks what is bound to the surface. The atoms before a grafted atom count the surface's hydrogens that its ligands have taken, and it may be bonded to more.", "surface": "amorphous Ta₂O₅ with 4.7 OH per nm², carrying the product of O–H* + AlCl₃ → O–AlCl₂* + HCl. Its Al atom is bonded to one O and two OH of the face's own", "molecules": ["AlCl₃, aluminium trichloride", "H₂O, water", "HCl, hydrogen chloride"], "series": [{"series": "on several surfaces: first AlCl₃ monomer binds at X–H and loses Cl as HCl; and in this step H₂O replaces the grafted group's Cl with OH, releasing HCl", "what_changes": "the surface", "here": "amorphous Ta₂O₅ with 4.7 OH per nm²"}, {"series": "on amorphous Ta₂O₅ with 4.7 OH per nm²: first AlL₃ binds at O–H and loses L as HL; and in this step H₂O replaces the grafted group's L with OH, releasing HL", "what_changes": "the ligand L", "here": "Cl"}], "method": {"slab": "The slab was cut from a glass that the learned potential PET-MAD-S 1.6 quenched from the melt, and that r²SCAN+rVV10 relaxed to zero stress. Its lower part is held, and carries three split water molecules. That potential placed the water, and annealed the slab, and r²SCAN+rVV10 then chose among several forms. This is one patch of 1.3 nm² of one glass, whose sites differ from each other and from other patches'. For this record DFT relaxed all but the 49 held atoms of the slab's 104 (AlTa₂₄H₁₁O₆₆Cl₂), in a periodic cell of 11.13 by 11.42 Å at 92° (1.27 nm²) that is 27.5 Å high. Any DFT that went into making the slab beforehand, as for its lattice constants, was done in our DFT code, another plane-wave PAW code.", "dft": "Plane-wave PAW DFT in VASP 6.6.1, with a cutoff of 500 eV, the Γ point alone, Gaussian smearing of 0.01 eV and a dipole correction. Each gas is one molecule in a box, at the same cutoff. The PAW datasets are VASP's Al, Cl_h, H_GW, O_GW_new and Ta_sv_GW, whose projectors are applied in real space on slabs. Structures were converged on r²SCAN+rVV10's own forces, to 0.03 eV/Å unless a doubt says otherwise, by our optimiser, in which a learned potential only chooses the next point. Each energy is then a single point from a fresh start, with its total moment held at a whole number. Where a closed shell on a slab had orbitals that polarise easily, or a narrow gap, a start with opposed moments was tried too, and a triplet if that won, if the gap was narrow or, in r²SCAN+rVV10, if one atom had filled and empty levels close together. A molecule with a small gap was tried at other total moments. Other methods began from r²SCAN+rVV10's moments, and on a slab kept an open shell's total. The lowest state is given, and that search can miss a lower one. The values in HSE06-D3(BJ), rev-vdW-DF2 and RPBE are such single points on r²SCAN+rVV10's structures, and not those methods' own minima or saddles. RPBE has no dispersion term, so can put a state that dispersion binds, as it does a large adsorbed molecule, far too high. Short launches in RPBE start each run, seed its spins, and print the charges of r²SCAN+rVV10's orbitals, which they then hold still. Their energies and forces, of which VASP can warn, aren't used.", "search": "Paths were searched with the potential PET-MAD (PET-MAD-S 1.6, learned from r²SCAN without spin), with D3(BJ) added. From 6 choices of reacting atoms it relaxed 224 poses with the bonds half made, tried to climb from 41 of them to saddles, and drove the bonds from 20 other starts, and found 20 paths, repeats included. The choices were of these sorts: at the grafted Al, with the molecule's hydrogen going straight to the Cl; at the grafted Al, with the molecule's proton passed on by an OH bonded to one Al and one Ta; at the grafted Al, with the molecule's proton passed on by an OH bonded to two Ta; at the grafted Al, with the molecule's proton passed on by an OH bonded to one Ta. A second learned potential made 174 further searches for saddles and relaxed 200 poses of the adsorbed gas. 9 of the lowest paths were then tried in DFT. The record gives one that runs downhill from the gas if there is one, and otherwise the lowest, preferring those without side reactions. Each saddle has a negative curvature in DFT, and was followed down on both sides. A lower path, or another reaction altogether, may exist. Any barrier between the gas and the path's start wasn't searched for in DFT.", "zero_point_terms": "They are harmonic, from the vibrations of 11 atoms at and around the reacting bonds, with all the others held. Each is for r²SCAN+rVV10's own states, and needn't suit a method whose value is between others. DFT's are from central differences of 0.03 Å, which soften the turning of an X–H, so that a free H₂'s or HF's reads up to about 200i cm⁻¹. "}, "known_errors": ["This sort of step missed our check against measurements. Against 4 measured apparent activation energies, of silanes with silica's OH and of water with Al–CH₃, with zero-point terms added, r²SCAN+rVV10 was off by 0.27 eV on average (31% of their mean size), and too low in 2. On the same structures the error was 0.26 eV (30%) in HSE06-D3(BJ), 0.28 eV (33%) in rev-vdW-DF2, 0.48 eV (56%) in RPBE. Of 5 differences over 0.3 eV between those cases, r²SCAN+rVV10 had the right sign in 3, and was off by 0.45 eV (55%) on average. One reference was measured in supercritical CO₂, and one is our slope through two measured rates. No barrier of a metal precursor, or on a nitride, was checked. As a rough test of energies, one molecule's ligand exchanges in r²SCAN+rVV10 released this share of a whole cycle's measured heat, which includes the film's condensation: 72% for Al₂O₃. These checks, and any counts of repeated searches, are from calculations in our DFT code, another code. On our DFT code's structures for 81 cases, VASP's barriers and energies differed from that code's by a mean 0.016 eV in r²SCAN+rVV10 (1.4% of their mean size), by 0.009 eV or less in HSE06-D3(BJ) and RPBE (under 1%), and by 0.031 eV in rev-vdW-DF2 (3%). In the 38 quickest of 64 cases that were repeated whole, r²SCAN+rVV10's values differed by a median 0.013 eV (1%). But three of those searches ended with another path or site, and had values up to fourfold, or 1.5 eV, apart.", "In 97 random steps of this kind, searched with one potential, a second search with twice the tries found a path more than 0.1 eV lower, or one with no barrier, in 16, where barriers averaged 0.9 eV. Three slower ones hadn't ended, and neither search can find a mechanism that wasn't among its routes.", "In our DFT code, a finer k-mesh moved barriers and reaction energies by under 0.01 eV on average (under 1%), and by 0.17 eV at most.", "Energies are electronic ones, extrapolated to no smearing, with no zero-point, thermal or entropy terms and no spin–orbit coupling. They hold for this slab and coverage, and the slab's size wasn't varied for this case."], "doubts": ["Some of these results are doubtful; see the notes after them."], "reacting_bonds": {"site_and_mechanism": "at the grafted Al, with the molecule's hydrogen going straight to the Cl", "bonds_to_form": ["H106–Cl104", "Al102–O105"], "bonds_to_break": ["O105–H106"], "bonds_free_to_break_or_stay": ["Al102–Cl104"]}, "outcome": "Two saddles were found on the path. The path's largest rise is from the adsorbed complex to the products apart.", "values": [{"quantity": "barrier", "definition": "The energy of saddle 1 less that of the adsorbed complex. It's the path's largest rise from a minimum to a later saddle. The path itself starts 0.53 eV above the latter, and no barrier between those two was calculated.", "eV": {"r²SCAN+rVV10": 1.06, "HSE06-D3(BJ)": 1.06, "rev-vdW-DF2": 0.97, "RPBE": 1.01}, "agreement": "The slab's 3 methods with dispersion span 0.09 eV, or 8% of r²SCAN+rVV10's value.", "zero_point_term_to_add_eV": {"r²SCAN+rVV10": -0.02}}, {"quantity": "saddle's energy from the gas", "definition": "The energy of saddle 1 less that of the reactants apart. It's negative where the saddle lies below the gas's level.", "eV": {"r²SCAN+rVV10": -0.05, "HSE06-D3(BJ)": 0.05, "rev-vdW-DF2": 0.01, "RPBE": 0.46}, "agreement": "The slab's 3 methods with dispersion disagree on the sign, and span 0.10 eV. RPBE, without dispersion, has the opposite sign to r²SCAN+rVV10.", "zero_point_term_to_add_eV": {"r²SCAN+rVV10": 0.08}}, {"quantity": "reverse barrier, out of an earlier well", "definition": "The energy of saddle 1 less that of intermediate 1. It's the largest such rise on the way back from the path's end. Intermediate 1 comes before the step's own change is complete, and from the path's end back to it the largest rise is only 0.08 eV in r²SCAN+rVV10.", "eV": {"r²SCAN+rVV10": 0.95, "HSE06-D3(BJ)": 0.85, "rev-vdW-DF2": 0.89, "RPBE": 0.82}, "agreement": "The slab's 3 methods with dispersion span 0.10 eV, or 11% of r²SCAN+rVV10's value.", "zero_point_term_to_add_eV": {"r²SCAN+rVV10": -0.05}}, {"quantity": "largest rise", "definition": "Each method's own largest rise from one state to a later one, between the reactants and the products, among the states that it calculated. In r²SCAN+rVV10 it's from the adsorbed complex to the products apart.", "eV": {"r²SCAN+rVV10": 1.42, "HSE06-D3(BJ)": 1.44, "rev-vdW-DF2": 1.27, "RPBE": 1.01}, "agreement": "The slab's 3 methods with dispersion span 0.17 eV, or 12% of r²SCAN+rVV10's value.", "zero_point_term_to_add_eV": {"r²SCAN+rVV10": -0.14}}, {"quantity": "adsorption energy", "definition": "The energy of the adsorbed complex less that of the reactants apart. It's negative where the gas binds, before it reacts. Only places near the reacting sites were searched.", "eV": {"r²SCAN+rVV10": -1.1, "HSE06-D3(BJ)": -1.02, "rev-vdW-DF2": -0.96, "RPBE": -0.54}, "agreement": "The slab's 3 methods with dispersion agree on the sign, and span 0.14 eV, or 13% of r²SCAN+rVV10's value. RPBE, without dispersion, has the same sign as r²SCAN+rVV10.", "zero_point_term_to_add_eV": {"r²SCAN+rVV10": 0.11}}, {"quantity": "reaction energy", "definition": "The energy of the products apart less that of the reactants apart. It's negative where the step releases energy. The surface after was relaxed from this path's end, and may not be in its lowest form.", "eV": {"r²SCAN+rVV10": 0.32, "HSE06-D3(BJ)": 0.42, "rev-vdW-DF2": 0.31, "RPBE": 0.33}, "agreement": "The slab's 3 methods with dispersion agree on the sign, and span 0.11 eV, or 34% of r²SCAN+rVV10's value. RPBE, without dispersion, has the same sign as r²SCAN+rVV10.", "zero_point_term_to_add_eV": {"r²SCAN+rVV10": -0.04}}, {"quantity": "reaction energy before anything leaves", "definition": "The energy of the path's end less that of the reactants apart.", "eV": {"r²SCAN+rVV10": -0.14, "HSE06-D3(BJ)": -0.04, "rev-vdW-DF2": -0.11, "RPBE": 0.23}, "agreement": "The slab's 3 methods with dispersion agree on the sign, and span 0.10 eV, or 71% of r²SCAN+rVV10's value. RPBE, without dispersion, has the opposite sign to r²SCAN+rVV10.", "zero_point_term_to_add_eV": {"r²SCAN+rVV10": 0.0}}, {"quantity": "desorption energy of what leaves", "definition": "The energy of the products apart less that of the path's end. It includes the surface's relaxation afterwards, and no barrier to it was searched for.", "eV": {"r²SCAN+rVV10": 0.46, "HSE06-D3(BJ)": 0.46, "rev-vdW-DF2": 0.42, "RPBE": 0.09}, "agreement": "The slab's 3 methods with dispersion agree on the sign, and span 0.04 eV, or 9% of r²SCAN+rVV10's value. RPBE, without dispersion, has the same sign as r²SCAN+rVV10.", "zero_point_term_to_add_eV": {"r²SCAN+rVV10": -0.04}}], "rate_constants": {"about": "log₁₀ of rates in s⁻¹ over one saddle at one site, by harmonic transition-state theory. Each takes its method's energies, and r²SCAN+rVV10's quantum vibrations of the atoms that the zero-point terms cover, with those under 50 cm⁻¹ raised to that. The spread is that of the methods with dispersion. It isn't the whole error, since tunnelling, other paths, anharmonic motion and the other atoms' entropy are left out. None is given where a barrier is too low for the theory, or from a molecule that the method binds by under 3kT. They haven't been checked against measurements, and aren't rates of growth or etching.", "tables": [{"of": "From the gas over saddle 1. It's for a free site and an ideal gas at 1 Torr, and holds while adsorbed molecules mostly desorb again. None is given where they would mostly fill the site. The products lie above this saddle, so the whole step can be far slower.", "rates": [{"celsius": 200, "log10_per_second": {"r²SCAN+rVV10": null, "HSE06-D3(BJ)": 1.0, "rev-vdW-DF2": 1.4, "RPBE": -3.5}}, {"celsius": 300, "log10_per_second": {"r²SCAN+rVV10": 2.0, "HSE06-D3(BJ)": 1.2, "rev-vdW-DF2": 1.5, "RPBE": -2.4}, "spread_in_decades": 0.8}, {"celsius": 400, "log10_per_second": {"r²SCAN+rVV10": 2.1, "HSE06-D3(BJ)": 1.4, "rev-vdW-DF2": 1.7, "RPBE": -1.7}, "spread_in_decades": 0.7}]}, {"of": "From the adsorbed complex over saddle 1. The molecule can desorb instead, so this doesn't rank gases by how readily they react. The products lie above this saddle, so the whole step can be far slower.", "rates": [{"celsius": 100, "log10_per_second": {"r²SCAN+rVV10": -1.3, "HSE06-D3(BJ)": -1.4, "rev-vdW-DF2": -0.1, "RPBE": -0.7}, "spread_in_decades": 1.3}, {"celsius": 200, "log10_per_second": {"r²SCAN+rVV10": 1.7, "HSE06-D3(BJ)": 1.6, "rev-vdW-DF2": 2.6, "RPBE": 2.2}, "spread_in_decades": 1.0}, {"celsius": 300, "log10_per_second": {"r²SCAN+rVV10": 3.6, "HSE06-D3(BJ)": 3.5, "rev-vdW-DF2": 4.4, "RPBE": 4.1}, "spread_in_decades": 0.9}, {"celsius": 400, "log10_per_second": {"r²SCAN+rVV10": 5.0, "HSE06-D3(BJ)": 4.9, "rev-vdW-DF2": 5.7, "RPBE": 5.4}, "spread_in_decades": 0.8}]}, {"of": "Backwards from intermediate 1 over saddle 1.", "rates": [{"celsius": 100, "log10_per_second": {"r²SCAN+rVV10": 0.8, "HSE06-D3(BJ)": 2.2, "rev-vdW-DF2": 1.6, "RPBE": 2.5}, "spread_in_decades": 1.4}, {"celsius": 200, "log10_per_second": {"r²SCAN+rVV10": 3.4, "HSE06-D3(BJ)": 4.5, "rev-vdW-DF2": 4.1, "RPBE": 4.8}, "spread_in_decades": 1.1}, {"celsius": 300, "log10_per_second": {"r²SCAN+rVV10": 5.2, "HSE06-D3(BJ)": 6.1, "rev-vdW-DF2": 5.7, "RPBE": 6.3}, "spread_in_decades": 0.9}, {"celsius": 400, "log10_per_second": {"r²SCAN+rVV10": 6.4, "HSE06-D3(BJ)": 7.2, "rev-vdW-DF2": 6.9, "RPBE": 7.4}, "spread_in_decades": 0.8}]}]}, "notes": ["A separate search over sites and conformers found no product of this equation alone that lies more than 0.05 eV below this path's.", "HSE06-D3(BJ)'s exact exchange is on VASP's coarser grid (PRECFOCK = Fast). "], "states": {"about": "All of these are r²SCAN+rVV10's, unless a key names another method. An atom's number is its place in the cell, and a bonded neighbour is any atom within about 1.3 times the sum of the covalent radii, which at a saddle can be a mere contact. Energies count from the surface before the step, with any arriving gas far away. An imaginary wavenumber is from DFT's curvature along a direction that the optimiser's model gave, so its size is roughly a lower limit. Stiff vibrations are the harmonic ones above 1300 cm⁻¹, of the atoms around the reacting bonds alone. A slab's gap and edges are those of the whole thin slab at its k-points, surface states and underside included, so they aren't the material's own. Where a molecule has no bound empty level, its LUMO is a state of its box. The dipole is the whole cell's, and is positive where its positive end is on top. Bader's charges are from VASP's smooth valence density, in basins that critic2 found, and in tests lay up to 0.23 e from those of our DFT code (about 6% of Si's, and 10% of H's). ", "in_order": [{"state": "the surface before the step", "is": "a minimum", "lengths_Å": {"Al102–Cl104": 2.18}, "stiff_vibrations_per_cm": [3813, 3815], "bonded_neighbours_Å": {"Al102": "O100 1.87, O94 1.89, O84 1.91, Cl103 2.16, Cl104 2.18", "Cl104": "Al102 2.18"}, "bader_charges_e": {"Al102": 2.47, "Cl104": -0.81}, "gap_eV": {"r²SCAN+rVV10": 3.33, "HSE06-D3(BJ)": 4.26}, "band_edges_from_the_vacuum_eV": {"r²SCAN+rVV10": {"highest_filled": -7.53, "lowest_empty": -4.21}, "HSE06-D3(BJ)": {"highest_filled": -8.18, "lowest_empty": -3.92}}, "dipole_e_Å": -0.55}, {"state": "the arriving gas", "is": "a molecule of H₂O", "lengths_Å": {"O105–H106": 0.96}, "stiff_vibrations_per_cm": [1629, 3778, 3882], "bonded_neighbours_Å": {"O105": "H106 0.96, H107 0.96", "H106": "O105 0.96"}, "bader_charges_e": {"O105": -1.25, "H106": 0.62}, "homo_lumo_gap_eV": {"r²SCAN+rVV10": 7.19, "HSE06-D3(BJ)": 7.95}}, {"state": "the adsorbed complex", "is": "a minimum off the path, the lowest that was found with the gas whole, which may lie at another site", "energy_eV": -1.1, "lengths_Å": {"O105–H106": 0.99, "O105–Ta60": 2.27, "H106–Cl103": 2.15}, "stiff_vibrations_per_cm": [1614, 3323, 3780, 3827, 3834], "bonded_neighbours_Å": {"Ta60": "O50 1.89, O53 1.95, O78 1.96, O70 1.96, O69 1.98, O105 2.27", "Cl103": "Al102 2.21", "O105": "H107 0.97, H106 0.99, Ta60 2.27", "H106": "O105 0.99"}, "bader_charges_e": {"Ta60": 2.97, "Cl103": -0.81, "O105": -1.31, "H106": 0.68, "sum over the atoms from the gas": 0.04}, "gap_eV": {"r²SCAN+rVV10": 3.72, "HSE06-D3(BJ)": 4.74}, "dipole_e_Å": -0.24, "other_bonds_since_the_reactants": "Ta60–O105 formed"}, {"state": "the path's start", "is": "a minimum", "energy_eV": -0.57, "lengths_Å": {"H106–Cl104": 2.16, "Al102–O105": 4.11, "O105–H106": 0.98, "Al102–Cl104": 2.17}}, {"state": "saddle 1", "is": "a saddle", "energy_eV": -0.05, "lengths_Å": {"H106–Cl104": 2.12, "Al102–O105": 2.45, "O105–H106": 0.98, "Al102–Cl104": 2.32}, "angles_deg": {"O105–H106–Cl104": 128, "Al102–Cl104–H106": 71, "H106–O105–Al102": 87, "Cl104–Al102–O105": 73}, "stiff_vibrations_per_cm": [1609, 3495, 3770, 3798, 3805], "bonded_neighbours_Å": {"Al102": "O100 1.87, O84 1.91, O94 1.92, Cl103 2.20, Cl104 2.32", "Cl104": "Al102 2.32", "O105": "H107 0.97, H106 0.98", "H106": "O105 0.98"}, "bader_charges_e": {"Al102": 2.48, "Cl104": -0.81, "O105": -1.36, "H106": 0.68}, "gap_eV": {"r²SCAN+rVV10": 3.39, "HSE06-D3(BJ)": 4.33}, "dipole_e_Å": -0.21}, {"state": "intermediate 1", "is": "a minimum", "energy_eV": -1.0, "lengths_Å": {"H106–Cl104": 3.07, "Al102–O105": 1.89, "O105–H106": 0.99, "Al102–Cl104": 4.59}, "stiff_vibrations_per_cm": [1628, 3331, 3523, 3810, 3820], "bonded_neighbours_Å": {"Al102": "O100 1.83, O94 1.85, O84 1.86, O105 1.89, Cl103 2.15", "Cl104": "Ta72 2.54", "H106": "O105 0.99"}, "bader_charges_e": {"Al102": 2.49, "Cl104": -0.71, "O105": -1.4, "H106": 0.69}, "gap_eV": {"r²SCAN+rVV10": 3.7, "HSE06-D3(BJ)": 4.68}, "dipole_e_Å": -0.16, "other_bonds_since_the_reactants": "Ta72–Cl104 formed"}, {"state": "saddle 2", "is": "a saddle", "energy_eV": -0.06, "lengths_Å": {"H106–Cl104": 1.29, "Al102–O105": 1.77, "O105–H106": 2.44, "Al102–Cl104": 3.93}, "angles_deg": {"O105–H106–Cl104": 141, "Al102–Cl104–H106": 23, "H106–O105–Al102": 81, "Cl104–Al102–O105": 64}, "imaginary_wavenumber_per_cm": 321, "stiff_vibrations_per_cm": [2768, 3817, 3827, 3829], "bonded_neighbours_Å": {"Al102": "O105 1.77, O100 1.85, O94 1.86, O84 1.90, Cl103 2.20", "Cl104": "H106 1.29", "O105": "H107 0.96, Al102 1.77", "H106": "Cl104 1.29"}, "bader_charges_e": {"Al102": 2.49, "Cl104": -0.37, "O105": -1.44, "H106": 0.36}, "gap_eV": {"r²SCAN+rVV10": 3.71, "HSE06-D3(BJ)": 4.76}, "dipole_e_Å": -0.18}, {"state": "the path's end", "is": "a minimum", "energy_eV": -0.14, "lengths_Å": {"H106–Cl104": 1.33, "Al102–O105": 1.76, "O105–H106": 3.02, "Al102–Cl104": 3.82}, "stiff_vibrations_per_cm": [2328, 3816, 3822, 3857], "bonded_neighbours_Å": {"Al102": "O105 1.76, O100 1.85, O94 1.86, O84 1.89, Cl103 2.23", "Cl104": "H106 1.33", "O105": "H107 0.96, Al102 1.76", "H106": "Cl104 1.33"}, "bader_charges_e": {"Al102": 2.49, "Cl104": -0.43, "O105": -1.42, "H106": 0.38}, "gap_eV": {"r²SCAN+rVV10": 3.72, "HSE06-D3(BJ)": 4.79}, "dipole_e_Å": -0.13}, {"state": "the surface after the step", "is": "a minimum", "lengths_Å": {"Al102–O105": 1.77}, "stiff_vibrations_per_cm": [3821, 3823, 3844], "bonded_neighbours_Å": {"Al102": "O105 1.77, O100 1.86, O94 1.87, O84 1.92, Cl103 2.18", "O105": "H107 0.96, Al102 1.77"}, "bader_charges_e": {"Al102": 2.49, "O105": -1.41}, "gap_eV": {"r²SCAN+rVV10": 3.57, "HSE06-D3(BJ)": 4.53}, "band_edges_from_the_vacuum_eV": {"r²SCAN+rVV10": {"highest_filled": -7.36, "lowest_empty": -3.8}, "HSE06-D3(BJ)": {"highest_filled": -8.04, "lowest_empty": -3.51}}, "dipole_e_Å": -0.27}, {"state": "the leaving gas", "is": "a molecule of HCl", "lengths_Å": {"H106–Cl104": 1.28}, "stiff_vibrations_per_cm": [2975], "bonded_neighbours_Å": {"Cl104": "H106 1.28", "H106": "Cl104 1.28"}, "bader_charges_e": {"Cl104": -0.3, "H106": 0.3}, "homo_lumo_gap_eV": {"r²SCAN+rVV10": 7.79, "HSE06-D3(BJ)": 8.31}}]}, "structures": {"about": "Positions in Å of the reacting groups and the atoms that hold them, with the vacuum along +z. The slab is periodic in its plane, so two bonded atoms may be printed a cell apart. The minima and saddles are r²SCAN+rVV10's."}, "notes_on_the_results": {"doubts": ["The path's start lies 0.53 eV above the adsorbed complex. No path up to it was converged, so a higher saddle may lie there. Or a much easier way may start from that complex.", "In the adsorbed complex, from which the barrier counts, the gas is bonded to Ta60 and not to the reacting site. It binds there by 1.10 eV in r²SCAN+rVV10, so much of that value may be its release, and not the reaction's own barrier."]}, "run_times": ["search for the lowest product with the learned potential PET-MAD and D3(BJ), 2 runs (106 to 107 atoms): 373 to 518 s each on 16 vCPUs (AMD EPYC, Intel Xeon).", "first guesses at the step's saddles with the learned potential PET-MAD and D3(BJ), 2 runs (106 to 107 atoms): 407 to 560 s each on 16 vCPUs (AMD EPYC).", "relaxations with a learned potential, and not DFT, 3 runs (104 to 107 atoms): 34 to 50 s each on one shared H100.", "checks of the proposed structures with the learned potential PET-MAD and D3(BJ), 3 runs (106 to 107 atoms): 45 to 254 s each on 8 vCPUs (AMD EPYC, Intel Xeon).", "r²SCAN+rVV10 relaxation in VASP, with the learned potential PET-MAD choosing the steps, 16 runs (102 to 107 atoms): 467 to 1,995 s each on 32 vCPUs (AMD EPYC, Intel Xeon).", "r²SCAN+rVV10 single point in VASP, after a rough start in RPBE, 21 runs (102 to 107 atoms): 236 to 3,372 s each on 32 vCPUs (AMD EPYC, Intel Xeon).", "r²SCAN+rVV10 relaxation of a molecule in VASP, with the learned potential PET-MAD choosing the steps, 3 runs (2 to 4 atoms): 51 to 92 s each on 8 vCPUs (AMD EPYC, Intel Xeon).", "r²SCAN+rVV10 single point of a molecule in VASP, after a rough start in RPBE, 3 runs (2 to 4 atoms): 86 to 102 s each on 8 vCPUs (AMD EPYC, Intel Xeon).", "relaxations with the learned potential PET-MAD and D3(BJ), 2 runs (104 to 105 atoms): 66 to 142 s each on 16 vCPUs (AMD EPYC).", "search for the step's paths with the learned potential PET-MAD and D3(BJ) (107 atoms): 7,882 s on 16 vCPUs (AMD EPYC).", "searches for saddles and their ends with a learned potential, and not DFT, 3 runs (107 atoms): 10 to 643 s each on one shared H100.", "turning groups about their bonds, with no energies: 2 s on 4 vCPUs (AMD EPYC).", "r²SCAN+rVV10 search for saddles and their ends in VASP, with the learned potential PET-MAD choosing the steps (107 atoms): 25,873 s on 32 vCPUs (AMD EPYC).", "rev-vdW-DF2 single point of a molecule in VASP, after a rough start in RPBE, 2 runs (2 to 3 atoms): 28 to 31 s each on 8 vCPUs (AMD EPYC).", "RPBE single point of a molecule in VASP, after a rough start in RPBE, 2 runs (2 to 3 atoms): 14 to 17 s each on 8 vCPUs (AMD EPYC).", "HSE06-D3(BJ) single point of a molecule in VASP, after a rough start in RPBE, 2 runs (2 to 3 atoms): 20 to 25 s each on 8 vCPUs (AMD EPYC).", "rev-vdW-DF2 single point in VASP, after a rough start in RPBE, 7 runs (104 to 107 atoms): 280 to 408 s each on 16 vCPUs (AMD EPYC, Intel Xeon).", "RPBE single point in VASP, after a rough start in RPBE, 7 runs (104 to 107 atoms): 197 to 469 s each on 16 vCPUs (AMD EPYC, Intel Xeon).", "HSE06-D3(BJ) single point in VASP, after a rough start in RPBE, 7 runs (104 to 107 atoms): 588 to 3,255 s each on 32 vCPUs (AMD EPYC, Intel Xeon).", "r²SCAN+rVV10 force constants by finite differences in VASP, 7 runs (104 to 107 atoms): 4,413 to 10,328 s each on 32 vCPUs (AMD EPYC, Intel Xeon).", "r²SCAN+rVV10 force constants by finite differences in VASP, 2 runs (2 to 3 atoms): 216 to 363 s each on 8 vCPUs (AMD EPYC)."]}